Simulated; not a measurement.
{"formula": "In2WO6", "space_group": "Pnnm", "property": "electric field gradients and quadrupole couplings", "method": {"name": "r²SCAN", "program": "dft", "known_error": "In our tests on 74 crystals, 83 quadrupole couplings of various elements lay typically 10% from the measured ones, and within 25% four times in five, though small ones can be far off."}, "notes": ["The gradients are for atoms at rest. Vzz is the tensor's principal value of largest size. A coupling is the size of eQVzz/h, for the isotope's tabulated quadrupole moment Q (Stone, IAEA, INDC(NDS)-0833, 2021). A site's number counts its element's sites in the structure's order.", "Spin–orbit coupling is left out, which can move the gradients at and beside In and W. In our tests it moved some heavy elements' by next to nothing, and Bi's in Bi₂Se₃ by over half.", "We haven't compared a gradient at W with measurement, so the known error doesn't cover it.", "The remaining notes are on the crystal's structure and ground state.", "The gap in r²SCAN is typically 20 to 30% too narrow, by our tests."], "values": {"sites": {"In": {"Vzz_1e21_V_per_m2": -4.35, "asymmetry": 0.38, "Vzz_axis": "at 38° to its shortest bond (to O)", "isotope": "115In", "quadrupole_coupling_size_MHz": 81.1, "highest_NQR_line_MHz": 13.4}, "W": {"Vzz_1e21_V_per_m2": -25.4, "asymmetry": 0.31}, "O1": {"Vzz_1e21_V_per_m2": -4.22, "asymmetry": 0.38, "isotope": "17O", "quadrupole_coupling_size_MHz": 2.61, "highest_NQR_line_MHz": 0.762}, "O2": {"Vzz_1e21_V_per_m2": -5.54, "asymmetry": 0.62, "isotope": "17O", "quadrupole_coupling_size_MHz": 3.43, "highest_NQR_line_MHz": 0.967}}}, "structure": {"cell": {"a": 5.083, "b": 5.355, "c": 8.822}, "sites": [["In", "4e", 0, 0, 0.1982], ["W", "2c", 0, 0.5, 0], ["O", "4g", 0.1872, 0.1961, 0], ["O", "8h", 0.2159, 0.6497, 0.1573]], "relaxed_in": "r²SCAN", "starting_structure": "a calculated one from the Alexandria database"}, "ground_state": {"method": "r²SCAN", "program": "dft", "energy_above_hull_meV_per_atom": 84, "magnetic_order": "none"}, "notes_on_the_results": {"notes": ["By Löwdin's projections, In's p orbital along the axis of Vzz holds 0.38 electrons, and the two across it 0.37 each on average. These counts move charge from anions to cations, so they compare only between sites with like neighbours, and to about 0.03 electron. In our tests an imbalance of under 0.2 electron followed the gradient poorly.", "The remaining notes are on the crystal's structure and ground state.", "The crystal lies 84 meV per atom above another structure of this formula, one built by analogy with a form of Fe₂WO₆, in space group Pbcn."]}, "run_times": {"this_property": ["r²SCAN single point with electric field gradients (18 atoms, 150 k-points): 17 s on 4 vCPUs (AMD EPYC).", "r²SCAN single point (18 atoms, 150 k-points): 22 s on 4 vCPUs (AMD EPYC).", "Together these used 2.6 vCPU-minutes."]}}